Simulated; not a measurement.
{"formula": "CePt2", "space_group": "Fd-3m", "property": "relaxed structure and ground state", "method": {"name": "RPBE", "program": "dft", "in_general": "The crystal is relaxed with density functional theory in a plane-wave PAW code, using RPBE, a GGA functional, with spin. DFT starts from a learned potential's guess (PET-MAD or PET-OMat) where that lies near the starting structure, and from the starting structure too where the guess goes far. A few collinear magnetic orders are tried wherever a moment survives, and the relaxation keeps the starting symmetry unless such an order lowers it. All this is at 0 K, for perfectly ordered crystals, without zero-point energy, spin–orbit coupling, a Hubbard U or long-range dispersion forces."}, "notes": ["Ce's 4f electrons are in the valence. Functionals often place such levels poorly, and we haven't tested RPBE on them."], "structure": {"origin_choice": 2, "cell": {"a": 7.827}, "sites": [["Ce", "8a", 0.125, 0.125, 0.125], ["Pt", "16d", 0.5, 0.5, 0.5]], "relaxed_in": "RPBE", "starting_structure": "a calculated one from the Materials Project", "before_relaxation": {"space_group": "Fd-3m", "origin_choice": 2, "cell": {"a": 7.762}, "sites": [["Ce", "8a", 0.125, 0.125, 0.125], ["Pt", "16d", 0.5, 0.5, 0.5]]}}, "values": {"volume_Å3_per_atom": 19.98, "density_g_per_cm3": 14.69, "formation_energy_eV_per_atom": -1.017, "band_gap_eV": 0.0, "magnetic_order": "ferromagnetic", "net_spin_moment_μB_per_formula_unit": 0.86, "largest_atomic_spin_moment_μB": 0.85}, "notes_on_the_results": {"notes": ["Relaxed CePt₂: space group Fd-3m, 6 atoms in the primitive cell, 19.98 Å³ per atom, 14.69 g/cm³", "Neighbours: Ce has 12 Pt at 3.24 Å and 4 Ce at 3.39 Å. Pt has 6 Pt at 2.77 Å and 6 Ce at 3.24 Å [icosahedron].", "Formation energy: −1.017 eV per atom, from fcc Ce (space group Fm-3m) and fcc Pt (space group Fm-3m).", "Magnetism: ferromagnetic, with a net moment of 0.86 μB per formula unit (μ₀M = 0.168 T). The moments within atomic spheres, whose radii are about 0.4 of each atom's shortest bond and so grow with it, are Ce 0.85, Pt −0.04 μB.", "This is the lowest state found from seven collinear starts. On the structure relaxed from parallel spins, rougher runs with fewer k-points give the states these energies in meV per Ce, by the share of Ce–Ce pairs that are opposed: parallel, 0; 1/4 at 3.39 Å and 7/12 at 6.49 Å, +11.6; 1/4 at 3.39 Å and 3/4 at 6.49 Å, +13.0; half at 3.39 Å and half at 6.49 Å, +22. With each relaxed and with the full k-points, the best other state of short period lies 12.7 meV per Ce higher. An order that turns over less often, as with two layers up and two down, or unevenly, as with one spin in four, lies closer to parallel spins, at +11.6 meV per Ce in the rougher runs, but isn't counted as the best other state. The list leaves out further states, from +27 up.", "Band gap (RPBE): none, so it is a metal. The density of states at the Fermi level, averaged over about 0.1 eV, is 1.97 per eV per atom. Its spin polarisation is 81%, in favour of the majority spin."]}, "run_times": {"this_calculation": ["RPBE single point, 16 runs: from 2 s (6 atoms, 7×7×7 k-mesh, light settings) to 1.7 min (12 atoms, 216 k-points, spin-polarised, light settings) on 4 vCPUs, summing to 9.8 min.", "RPBE single point, 7 runs (spin-polarised): from 23 s (6 atoms, 9×9×9 k-mesh) to 5.2 min (12 atoms, 392 k-points) on 16 vCPUs, summing to 13 min.", "RPBE single point (24 atoms, 256 k-points, spin-polarised): 18 min on 32 vCPUs (AMD EPYC).", "RPBE relaxation, 3 runs (6 atoms, 7×7×7 k-mesh): from 11 s (4 steps) to 49 s (spin-polarised, 5 steps) on 4 vCPUs (AMD EPYC), summing to 1.7 min.", "RPBE relaxation, 3 runs (12 atoms, 196 k-points, spin-polarised, 4 steps): 2.3 to 3.4 min each on 16 vCPUs, summing to 8.7 min.", "RPBE single point with band energies (6 atoms, 1,024 k-points, bands at 72 k-points, spin-polarised): 45 s on 4 vCPUs (AMD EPYC).", "RPBE single point with band energies (6 atoms, 1,024 k-points, bands at 72 k-points, spin-polarised): 32 s on 16 vCPUs (AMD EPYC).", "Together these used 16 vCPU-hours."]}}